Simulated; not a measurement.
{"formula": "Mg2VO3(PO4)", "space_group": "Cm", "property": "vacancy", "of": {"defect": "O vacancy", "site": ["O", "2a", 0.5243, 0, 0.5332], "charge": 0}, "method": {"name": "r²SCAN supercell, relaxed in a fixed cell", "program": "dft", "known_error": "In 25 pure metals the vacancy's energy was 0.3 eV from the measured one on average and up to 1.1 eV off, and O's in twelve oxides 0.8 eV and up to 1.9; no alloy or metallic compound was checked, and of magnetic compounds only two oxides, whose O vacancies were 0.3 and 0.9 eV too high."}, "notes": ["It is in a supercell of 88 atoms that repeats every 10.2 Å.", "In the compound the chemical potential of O is at most its element's, and wherever it is lower, the vacancy costs less by as much.", "Only the neutral defect was calculated, though in a crystal with a gap a charged one may cost less.", "An element's sites are numbered in the order in which the structure lists them.", "The remaining notes are on the crystal's structure and ground state.", "In our tests on thirteen oxides of pentavalent V, the gap in r²SCAN was from 13% narrower than the measured one to 30% wider, and more often wider."], "structure": {"cell": {"a": 6.391, "b": 8.445, "c": 4.736, "beta": 103.15}, "sites": [["Mg", "4b", 0, 0.1893, 0], ["V", "2a", 0.2606, 0, 0.5975], ["P", "2a", 0.7276, 0, 0.4051], ["O", "2a", 0.1166, 0, 0.2489], ["O", "2a", 0.5243, 0, 0.5332], ["O", "2a", 0.9124, 0, 0.6813], ["O", "4b", 0.227, 0.3504, 0.2229], ["O", "4b", 0.2613, 0.169, 0.7904]], "relaxed_in": "r²SCAN", "starting_structure": "a calculated one from the Open Quantum Materials Database"}, "values": {"formation_energy_with_its_atom_put_in_its_element_eV": 4.25, "the_same_with_no_atom_moved_eV": 5.51, "element_as": "O₂ molecules", "change_of_net_moment_muB": 0.0}, "ground_state": {"method": "r²SCAN", "program": "dft", "energy_above_hull_meV_per_atom": 8, "magnetic_order": "none"}, "notes_on_the_results": {"notes": ["Of the sites that DFT relaxed, the cheapest is O2.", "Relaxing moves the nearest atoms: 1 P by 0.43 Å inwards; 1 V by 0.37 Å inwards. The distances that shorten by 0.4 Å or more, to under 3.6 Å, are 1 P–V from 3.31 to 2.51 Å, 3 O–V from 4.03 to 3.34 Å, 1 O–P from 3.81 to 3.22 Å, 2 O–P from 4.09 to 3.47 Å and 2 O–O from 4.13 to 3.60 Å.", "The crystal's gap in r²SCAN is 3.39 eV, and the vacancy leaves 2.0 electrons in it, about 0.4 eV above the valence band, and 2.0 electrons in it, about 1.1 eV above the valence band.", "A learned potential (PET-OMat) gave DFT its first guesses, and found no other low minimum by pushing the atoms around this vacancy. From the undistorted crystal, DFT reached the same energy. Also relaxed: O4, 0.67 eV higher (its largest move is Mg's 0.22 Å and its highest filled level lies about 1.5 eV above the valence band); O5, 0.89 eV higher (its largest move is Mg's 0.26 Å and its highest filled level lies about 3.0 eV above the valence band); O1, 1.11 eV higher (its largest move is O's 0.44 Å and its highest filled level lies about 3.1 eV above the valence band). A further site was relaxed only with that potential, which puts O3 higher, though it can misrank them."]}, "run_times": {"this_property": ["The learned potential PET-OMat, relaxations of a supercell with a vacancy (87 atoms, 5 defect positions): 2.3 min on 16 vCPUs (AMD EPYC).", "r²SCAN relaxation in a fixed cell, 8 runs (9 k-points): from 36 s (88 atoms, 7 steps) to 2.1 min (87 atoms, spin-polarised, 8 steps) on 16 vCPUs (AMD EPYC), summing to 7.3 min.", "r²SCAN single point, 17 runs (87 atoms): from 19 s (9 k-points) to 63 s (9 k-points, spin-polarised) on 16 vCPUs (AMD EPYC), summing to 12 min.", "r²SCAN single point, 2 runs (11 atoms): 6 s (72 k-points) and 10 s (216 k-points) on 4 vCPUs (AMD EPYC).", "Together these used 5.9 vCPU-hours.", "Its runs, timed or not, include those on the perfect crystal, but not any shared ones behind its element's energy."]}}